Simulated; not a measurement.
{"formula": "Ca3MgTe4", "space_group": "P4/mmm", "property": "surface energy and band edges", "of": {"face": "(1 1 1)", "terminations": ["CaTe, with CaTe at 0.78 Å and MgTe at 1.52 Å beneath it as cut", "CaTe, with MgTe at 0.74 Å beneath it as cut"]}, "method": {"name": "r²SCAN+rVV10 on a slab, with HSE06 for the band edges that are marked so", "program": "dft", "known_error": "In our tests on ten faces, ionisation energies were on average 0.4 eV off in HSE06 and 0.8 in r²SCAN, and up to 1.1 and 1.7 too low (MgO), and seven faces' affinities 0.3 and 0.4 eV off on average, and up to 0.9 and 1.2; the surface energy is untested."}, "notes": ["The cut breaks 9.9 Ca–Te (3.13 to 3.23 Å) and 2.5 Mg–Te (3.13 Å) bonds per nm², for the two new faces together.", "The slab's two sides differ, so its energy and stress are their means, and any pair of numbers is in the order of the terminations.", "The slab is bare and stoichiometric. A learned potential (PET-OMat) chose its cut and starting positions, from which r²SCAN+rVV10 relaxed it, with its middle held. A reconstruction may have been missed.", "The remaining notes are on the crystal's structure and ground state.", "The gap in r²SCAN+rVV10 is typically 20 to 30% too narrow, by our tests.", "With spin–orbit coupling a gap in r²SCAN+rVV10 is usually too narrow, so it needn't be nearer the real one than the gap without."], "values": {"mean_surface_energy_J_per_m2": 0.52, "ionisation_energy_eV": [4.69, 4.65], "electron_affinity_eV": [2.85, 2.8], "ionisation_energy_hse06_eV": [4.86, 4.81], "electron_affinity_hse06_eV": [2.78, 2.73], "mean_tensile_surface_stress_averaged_over_directions_N_per_m": 0.4, "outer_atoms_move_out_from_slab_middle_A": [{"Ca": -0.1, "Te": 0.18}, {"Te": 0.13, "Ca": -0.14}]}, "structure": {"cell": {"a": 4.432, "c": 12.46}, "sites": [["Ca", "1a", 0, 0, 0], ["Ca", "2h", 0.5, 0.5, 0.2533], ["Mg", "1b", 0, 0, 0.5], ["Te", "1c", 0.5, 0.5, 0], ["Te", "1d", 0.5, 0.5, 0.5], ["Te", "2g", 0, 0, 0.259]], "relaxed_in": "r²SCAN+rVV10", "starting_structure": "a calculated one from the Alexandria database", "slab": {"atoms": 48, "thickness_A": 18.2, "surface_cell": {"a": 6.27, "b": 13.22, "gamma": 76.3}}}, "ground_state": {"method": "r²SCAN+rVV10", "program": "dft", "energy_above_hull_meV_per_atom": 36, "magnetic_order": "none"}, "notes_on_the_results": {"notes": ["The values leave out spin–orbit coupling, which takes the crystal's gap from 1.84 to 1.57 eV, and can move both band edges.", "Another cut of this face gives 0.53 J/m²."]}, "run_times": {"this_property": ["The learned potential PET-OMat, first guess at the structure, which DFT may not use (8 atoms): 10 s on 4 vCPUs (AMD EPYC).", "The learned potential PET-OMat, screening and relaxations of candidate slabs, 3 runs (at most 128 atoms): from 30 s (1 face) to 4.5 min (14 faces) on 16 vCPUs (AMD EPYC), summing to 6.5 min.", "r²SCAN+rVV10 single point, 10 runs (cell with vacuum): from 14 s (32 atoms, 8 k-points) to 91 s (96 atoms, 4 k-points) on 16 vCPUs, summing to 7.4 min.", "r²SCAN+rVV10 single point, 13 runs: from 9 s (8 atoms, 50 k-points) to 44 s (32 atoms, 2 k-points, cell with vacuum) on 4 vCPUs (Intel Xeon), summing to 5.4 min.", "r²SCAN+rVV10 relaxation in a fixed cell, 9 runs (cell with vacuum): from 11 s (16 atoms, 16 k-points, 4 steps) to 65 s (48 atoms, 9 k-points, 5 steps) on 16 vCPUs, summing to 6.0 min.", "r²SCAN+rVV10 relaxation in a fixed cell (8 atoms, 16 k-points, cell with vacuum, 4 steps): 24 s on 4 vCPUs (Intel Xeon).", "r²SCAN+rVV10 single point with band energies, 5 runs (cell with vacuum): from 9 s (16 atoms, 25 k-points, bands at 23 k-points) to 2.4 min (32 atoms, 15 k-points, bands at 26 k-points) on 16 vCPUs, summing to 7.0 min.", "r²SCAN+rVV10 single point with band energies (8 atoms, 36 k-points, bands at 1 k-point): 9 s on 4 vCPUs (Intel Xeon).", "HSE06 single point with band energies (8 atoms, 36 k-points, bands at 2 k-points): 7 s on 16 vCPUs (AMD EPYC).", "HSE06 single point, 5 runs (cell with vacuum): from 12 s (8 atoms, 9 k-points) to 1.9 min (64 atoms, 2 k-points) on 16 vCPUs, summing to 3.4 min.", "Together these used 8.5 vCPU-hours.", "These runs were for 5 cuts of its faces together."]}}